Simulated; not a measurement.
{"formula": "K2ThSeS2", "space_group": "C2/m", "property": "point defect", "of": {"defect": "S vacancy"}, "method": {"name": "r²SCAN+rVV10 supercell at one k-point, searched from several starting structures in PBEsol, corrected for its size, and set against HSE06's band edges", "program": "VASP 6.6.1, with our DFT code for the band edges and the permittivity, and pydefect 0.10.1 for the correction", "known_error": "Seven anion vacancies' levels were 0.6 eV from measured ones on average; formation energies were 0.5 eV off for Schottky and Frenkel pairs, nearly all in halides, and a like calculation of neutral oxygen vacancies was 0.8 eV off."}, "notes": ["Charges from +2 to 0 were calculated, in a supercell of 48 atoms whose images lie 11.7 Å apart. There, at one mean-value k-point, away from Γ, VASP relaxed six defect structures with PBEsol, and then, with r²SCAN+rVV10, the best at each charge that the defect held. A relaxation stops, often at its first step in the second functional, once it is predicted to gain under 4 meV more in the first or 8 meV in the second, and that gain is counted. One that runs out of steps may have up to 50 meV left. The size correction (after Kumagai and Oba) uses a static permittivity of 7.9 to 12.6 by axis.", "The remaining notes are on the crystal's structure and ground state.", "The gap in r²SCAN+rVV10 is typically 20 to 30% too narrow, by our tests."], "caution": "Some of these results are doubtful; see the notes after them.", "structure": {"cell": {"a": 7.461, "b": 12.997, "c": 7.827, "beta": 109.2}, "sites": [["K", "2a", 0, 0, 0], ["K", "2d", 0, 0.5, 0.5], ["K", "4g", 0, 0.3378, 0], ["Th", "4h", 0, 0.1721, 0.5], ["Se", "4i", 0.2124, 0, 0.7196], ["S", "8j", 0.2424, 0.1845, 0.291]], "relaxed_in": "r²SCAN+rVV10", "starting_structure": "a calculated one, made by putting other elements into a structure from the Materials Project or the Crystallography Open Database and relaxing it with the learned potential PET-OMat"}, "values": {"host_band_gap_eV": 3.66, "stable_charges": [2, 1, 0], "further_charges_may_be_stable": true, "transition_levels": [{"charges": "+2/+1", "above_valence_band_eV": 1.97, "below_conduction_band_eV": 1.7}, {"charges": "+1/0", "above_valence_band_eV": 3.08, "below_conduction_band_eV": 0.58}], "formation_energy_with_fermi_level_at_valence_band_top_eV": {"+2": -3.35, "+1": -1.39, "0": 1.69}, "formation_energy_with_fermi_level_in_mid_gap_eV": 0.31, "growth_for_these_energies": {"favours_the_defect": "most", "chemical_potentials_from_elements_at_0_K_eV": {"S": -3.62}, "in_equilibrium_with": ["the phases into which the crystal would decompose, in its place", "solid K₂ThS₃ from Alexandria", "solid K₂ThSe₃ from Alexandria", "solid K₂Se from the Materials Project", "solid ThS from the Materials Project"]}, "opposite_growth": {"chemical_potentials_from_elements_at_0_K_eV": {"S": -0.38}, "in_equilibrium_with": ["the phases into which the crystal would decompose, in its place", "solid K₂ThS₃ from Alexandria", "solid K₂ThSe₃ from Alexandria", "solid K₂Se₃ from the Materials Project", "solid KTh₂Se₄S₂ from our own calculations"], "adds_to_formation_energy_eV": 3.24}, "unpaired_electrons": {"+2": 0, "+1": 1, "0": 0}, "capture_of_a_carrier": {"charge_before": 1, "captures": "hole", "zero_phonon_line_eV": 1.97, "relaxation_energy_eV": 0.77, "mean_phonon_energy_meV": 20, "huang_rhys_factor": 38.7, "classical_barrier_to_nonradiative_capture_eV": 0.46, "emission_peak_if_radiative_eV": 1.2, "emission_width_at_300_K_eV": 0.48}}, "ground_state": {"method": "r²SCAN+rVV10", "program": "our DFT code", "energy_above_hull_meV_per_atom": 6, "magnetic_order": "none"}, "notes_on_the_results": {"notes": ["Aligned by the mean electrostatic potential, HSE06's valence-band top lies 0.32 eV below r²SCAN+rVV10's, and its conduction-band bottom 0.20 eV above r²SCAN+rVV10's, whose gap is 3.15 eV with the supercell's settings. These values leave out spin–orbit coupling, which narrows the ground state's gap by 0.06 eV. Unless it is said below, a deep level stays put while those edges move, so its depth changes by that edge's shift.", "At a charge of +2, its 2 nearest Th (at first 2.79 to 2.81 Å away) move about 0.35 Å outwards, and its 3 nearest K (at first 3.12 to 3.39 Å away) move by up to 0.3 Å outwards. At a charge of +1, with one unpaired electron and 67% of the atoms' spin on two Th, its 2 nearest Th (at first 2.79 to 2.81 Å away) move about 0.15 Å outwards, and its 3 nearest K (at first 3.12 to 3.39 Å away) move by up to 0.2 Å outwards and 0.1 Å inwards. At a charge of 0, its 2 nearest Th (at first 2.79 to 2.81 Å away) move by under 0.05 Å on average, and its 3 nearest K (at first 3.12 to 3.39 Å away) move by up to 0.1 Å outwards and 0.2 Å inwards.", "These energies put the crystal 6 meV per atom above its competing phases of other formulas, which is within the functional's error, so it is taken as level with them, which narrows the chemical potentials' range or fixes them.", "At a charge of +1 the defect can capture a hole from the valence-band top, which frees 1.97 eV. The atoms then move, by 6.1 amu^½ Å in mass-weighted distance, and give 0.77 eV to phonons, so the emission peaks at 1.20 eV. Of that relaxation, 0.28 eV is the correction for the cell's size, mostly for the ions' polarisation beyond it. The motion and its forces are only those within the cell. By the forces that set off that motion, the phonons' mean energy is 20 meV, and so the Huang–Rhys factor is 39. That makes the band 0.29 eV wide at half its height in the cold, and 0.48 eV at 300 K. The two states' parabolas cross 0.46 eV up, which is the classical barrier to capture without light. Any error in HSE06's gap passes into these energies. Stiff modes rule the phonons' mean energy, so the Huang–Rhys factor is a lower bound. The hole is taken from its band's edge, though by this method it first traps itself in this crystal, by 0.43 eV, which would lower the zero-phonon line by as much. In our tests in GaN, this method's emission peaks were 0.15 to 0.9 eV too low.", "Much of the conduction-band bottom lies on Th, whose 5f levels r²SCAN+rVV10 misplaces, so the defect's levels are less sure than usual. No run was made at a negative charge, since the search stops where PBEsol shows no level of the defect's own for more electrons, so such a state isn't ruled out.", "With the Fermi level less than 1.68 eV above the valence-band top its energy is below zero, so it would form until it had pushed the Fermi level back.", "HSE06 often makes so wide a gap too narrow, by a few tenths of an eV or, in the widest, by over 2 eV, so levels may lie further from one edge or both than is given, and one just inside the true gap may be missed. The edges' error also passes into the formation energies of charged states, and of those with a shallow or localised carrier."]}, "run_times": {"this_property": ["Our DFT code, r²SCAN single point, 2 runs (12 atoms): 9 s (3×3×3 k-mesh) and 28 s (108 k-points) on 4 vCPUs (Intel Xeon).", "Our DFT code, r²SCAN single point with band energies (12 atoms, 3×3×3 k-mesh, bands at 69 k-points): 14 s on 16 vCPUs (Intel Xeon).", "Our DFT code, r²SCAN single point with band energies, 2 runs (12 atoms): 16 s (3×3×3 k-mesh, bands at 10 k-points) and 23 s (4×4×4 k-mesh, bands at 4 k-points) on 4 vCPUs (Intel Xeon).", "Our DFT code, HSE06 single point with band energies (12 atoms, 20 k-points, bands at 1 k-point): 59 s on 16 vCPUs (Intel Xeon).", "Our DFT code, r²SCAN DFPT Γ-point phonons, permittivity and Born charges with their ground state (12 atoms, 3×3×3 k-mesh, further k-points of its own for the field's response): 19 s on 16 vCPUs (AMD EPYC).", "pydefect, finite-size charge corrections, 8 runs: 2 to 3 s each on 4 vCPUs (AMD EPYC), summing to 19 s.", "Its runs, timed or not, include those on the perfect crystal, and any on an element, but not those behind its hull of competing phases."]}}